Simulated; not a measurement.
{"material": "Fm-3m Au(111) on P6₃/mmc Ti(0001)", "family": "joints between two conductors", "design": {"substrate": "Ti", "film": "Au", "fit": 1}, "method": "One abrupt interface between two stoichiometric slabs in vacuum, at 0 K, with the film strained to the substrate. Indices are on the axes of each space group's standard setting. Each crystal was relaxed beforehand in r²SCAN+rVV10 in VASP. The learned potential PET-MAD ranked its faces and endings, and with D3 chose the arrangement, and but for magnetic metals and some other magnets set the film's thinning and inner displacements and each slab's far face, which DFT holds as they are. r²SCAN+rVV10 in our DFT code (PAW, 480 eV, dipole correction) relaxed up to 6 Å on each side of the interface, and the same atoms of each slab alone, for up to three pairs of endings. The values are those of the pair with the highest work of separation less the cost of its two cuts, which is the potential's less what the bare slabs gain in DFT.", "check_against_measurements": {"summary": "The works were compared with published values for 30 pairs. The 6 pairs of solid elements, whose values rest on estimated surface energies, were 0.27 J/m² off (root mean square), but the 24 of a metal on a carbide, nitride or boride, mostly measured as liquid drops and then raised by 28% (the median by which the solid metals' calculated surface energies exceed their liquids' measured surface tensions), were 1.3 J/m² too high on average, and their differences hardly beat predicting none (1.15 against 1.26 J/m²). The work functions of 41 faces, nearly all of elements, were 0.31 eV off, and 0.11 eV too low on average. Works between other compounds, and the distance, are unchecked. About a fifth of the library was added after this comparison: most of its magnets, ordered alloys and semimetals, every crystal of over 24 atoms, and those with Pr, Nd or a noble gas.", "properties": {"work of separation": {"bar": "missed, with an error in a change of 1.18 J/m², against a bar of 0.45 and 1.44 for predicting no change", "least_change_taken_as_resolved": "1.45 J/m²"}, "contact potential": {"bar": "missed, with an error in a change of 0.41 eV, against a bar of 0.30 and 0.82 for predicting no change", "least_change_taken_as_resolved": "0.45 eV"}}}, "warnings": ["Nothing tests how far the two crystals would react in time, or whether this interface could be grown. Other faces, endings or oxygen contents can give very different values."], "substrate": {"formula": "Ti", "space_group": "P6_3/mmc", "lattice_lengths_A": [2.93, 2.93, 4.638], "face": "(0001)", "cells_in_the_ending": 1, "outer_planes_before_relaxing": "Ti, Ti at 2.3 Å", "bare_work_function_eV": 4.69}, "film": {"formula": "Au", "space_group": "Fm-3m", "lattice_lengths_A": [4.112, 4.112, 4.112], "face": "(111)", "cells_in_the_ending": 1, "outer_planes_before_relaxing": "Au, Au at 2.4 Å", "note": "The lattice lengths are the unstrained crystal's, and the bare levels the strained film's.", "bare_work_function_eV": 5.21}, "fit": "1 cell of Au(111) on 1 of Ti(0001), with [1-10] along [11-20], in 7.4 Å² and 10 atoms; the film is strained by +0.8% and +0.8% in the plane and −1.1% along its normal", "values": {"work_of_separation_J_per_m2": 4.5, "shortest_distance_across_A": 2.75, "contact_potential_eV": 0.52}, "standard_errors": {}, "definitions": {"work_of_separation_J_per_m2": "The energy to part the interface into two relaxed slabs, with the film still strained.", "shortest_distance_across_A": "The shortest distance between an atom of the substrate and one of the film.", "contact_potential_eV": "The film's work function less the substrate's, on the bare faces that join."}, "search": ["the learned potential PET-MAD, with D3's dispersion, relaxed 32 placings, and has a work of separation of 4.77 J/m² for this one", "Ti ends, before relaxing and in one cell of its face, in Ti, Ti at 2.3 Å"], "other_endings": [], "bonding": "shortest distance across 2.75 Å (Au–Ti, the film's atom first); contacts within 1.17 times their covalent radii and 0.7 Å of both atoms' shortest: Au–Ti 40.4 per nm² at 2.75–2.77 Å", "structure": {"cell_A": [[2.93, 0.0, 0.0], [-1.465, 2.537, 0.0], [0.0, 0.0, 34.56]], "symbols": "Ti Ti Ti Ti Ti Au Au Au Au Au", "substrate_atoms": 5, "positions_from_the_learned_potential_A": [[1.46, 0.85, 6.87], [0.0, 1.69, 9.04], [1.46, 0.85, 11.4], [0.01, 1.68, 13.75], [1.47, 0.83, 15.99], [0.02, 1.66, 27.69], [1.48, 2.5, 25.29], [1.48, 0.82, 22.95], [0.01, 1.67, 20.57], [-1.46, 2.52, 18.16]], "relaxed_positions_A": [[1.46, 0.85, 6.87], [0.0, 1.69, 9.04], [1.46, 0.85, 11.4], [0.01, 1.68, 13.74], [1.48, 0.83, 15.97], [-0.01, 1.68, 27.63], [1.45, 2.52, 25.24], [1.45, 0.84, 22.89], [0.01, 1.67, 20.55], [-1.46, 2.53, 18.15]], "largest_force_eV_per_A": 0.039}, "run_times": ["structure search with the learned potential PET-MAD and D3 (10 atoms): 72 s on 16 vCPUs (AMD EPYC).", "r²SCAN+rVV10 relaxation of a slab in our DFT code, 3 runs (5 to 10 atoms): 17 to 34 s each on 16 vCPUs (AMD EPYC, Intel Xeon).", "r²SCAN+rVV10 single point of a slab in our DFT code, 3 runs (5 to 10 atoms): 7 to 21 s each on 16 vCPUs (AMD EPYC)."]}